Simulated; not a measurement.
{"title": "Cl* + H* → HCl(g), at two top atoms that face each other across a trough (Ge–Cl and Sn–H) on otherwise H-covered Ge(110)", "sort": "recombinative desorption", "process": "epitaxy on Ge from the vapour, or its doping, pretreatment or contamination", "equation": "Cl* + H* → HCl(g)", "surface": "H-covered Ge(110): unreconstructed. Each dangling bond bears H, except at the reacting site. The site is two top atoms that face each other across a trough (Ge and Sn), of which the first bears Cl and the second H. In the equation, * marks a group on the surface.", "series": [{"series": "recombinative desorption, as the site's atoms change (reaction: Cl* + H* → HCl(g); crystal: Ge; face: (110); cover of the other sites: H; site: two top atoms that face each other across a trough)", "what_changes": "the site's atoms", "here": "at two top atoms that face each other across a trough (Ge–Cl and Sn–H)"}, {"series": "recombinative desorption, as the site changes (reaction: Cl* + H* → HCl(g); crystal: Ge; face: (110); cover of the other sites: H; site's atoms: Ge and Sn)", "what_changes": "the site", "here": "at two top atoms that face each other across a trough (Ge–Cl and Sn–H)"}, {"series": "recombinative desorption, as the reaction changes (crystal: Ge; face: (110); cover of the other sites: H; site: two top atoms that face each other across a trough; site's atoms: Ge and Sn)", "what_changes": "the reaction", "here": "Cl* + H* → HCl(g), at two top atoms that face each other across a trough (Ge–Cl and Sn–H)"}], "method": {"slab": "The slab has 5 atomic layers, and was built at the bulk's r²SCAN+rVV10 lattice constants. Its lowest layer is held, as is the underside's ending of H. The top's reconstruction and cover were chosen, and weren't tested against others. For this record DFT relaxed all but the 24 held atoms of the slab's 84 (SnGe₅₉H₂₃Cl), in a periodic cell of 12.00 by 11.31 Å at 90° (1.36 nm²) that is 25 Å high.", "dft": "Plane-wave PAW DFT in our DFT code, with a cutoff of 510 eV (around which the plane waves fade out), a 2×2 mesh of k-points shifted from Γ by 0.5 and 0.5 of a step, Gaussian smearing of 0.02 eV and a dipole correction. Each gas is one molecule in a box, at the same cutoff. Structures were converged on r²SCAN+rVV10's own forces, to 0.03 eV/Å unless a doubt says otherwise, by our optimiser, in which a learned potential only chooses the next point. Each energy is then a single point with a search for lower electronic states, magnetic ones included. The values in HSE06-D3(BJ), rev-vdW-DF2 and RPBE are such single points on r²SCAN+rVV10's structures, and not those methods' own minima or saddles. RPBE has no dispersion term, so can put a state that dispersion binds, as it does a large adsorbed molecule, far too high.", "search": "Paths were searched with the potential PET-MAD (PET-MAD-S 1.6, learned from r²SCAN without spin), with D3(BJ) added. From 1 choice of reacting atoms it relaxed 95 poses with the bonds half made, tried to climb from 1 of them to saddles, and drove the bonds from 10 other starts, and found 11 paths, repeats included. One of the lowest paths was then tried in DFT. A lower path, or another reaction altogether, may exist.", "clusters": "A value “on a cluster” is the slab's in HSE06-D3(BJ), plus the named method's less HSE06-D3(BJ)'s on H17ClGe7Sn, which is cut from each structure around the reacting atoms, with H on its 12 cut bonds. A gas is its own cluster. Those runs are our DFT code's, all-electron and scalar-relativistic, with the functionals in x2c-TZVPPall with added diffuse functions, and with no counterpoise correction. Whatever the cluster leaves out, such as most of a molecule's binding by dispersion, stays the hybrid's. As a test of the cut, the change from r²SCAN+rVV10 to HSE06-D3(BJ) in the reaction energy differs by 0.03 eV between cluster and slab, or 1% of that value.", "zero_point_terms": "They are harmonic, from the vibrations of 14 atoms at and around the reacting bonds, with all the others held. Each is for r²SCAN+rVV10's own states, and needn't suit a method whose value is between others."}, "known_errors": ["This sort of step missed our check against measurements. Against 6 measured barriers to the desorption of H₂ from Si, Ge and diamond, and of HCl and HBr from Ge, with zero-point terms added and the lowest of our mechanisms for each, r²SCAN+rVV10 was off by 0.33 eV on average (15% of their mean size), and too high in 4. On the same structures the error was 0.34 eV (15%) in HSE06-D3(BJ), 0.43 eV (19%) in rev-vdW-DF2, 0.49 eV (21%) in RPBE. Of 8 differences over 0.3 eV between those cases, r²SCAN+rVV10 had the right sign in 8, and was off by 0.63 eV (39%) on average. Most of the references rest on desorption peaks with an assumed prefactor, and are uncertain by about 15%. The largest misses, on diamond, are each for one mechanism. ", "In 94 random steps of this kind, a second search with two to four times the tries found a path more than 0.1 eV lower, or one with no barrier, in 6, where barriers averaged 1.0 eV. Six slower ones hadn't ended, and neither search can find a mechanism that wasn't among its routes.", "On our structures, mostly of non-metals, VASP's single points repeated 133 of r²SCAN+rVV10's barriers to 0.008 eV on average (1% of their mean size), and 159 reaction energies to 0.012 eV (1%). A finer k-mesh moved such values by under 0.01 eV on average (under 1%), and by 0.17 eV at most.", "Energies are electronic ones, extrapolated to no smearing, with no zero-point, thermal or entropy terms and no spin–orbit coupling. They hold for this slab and coverage, and the slab's size wasn't varied for this case."], "reacting_bonds": {"site_and_mechanism": "the two groups join and leave", "bonds_to_form": ["Cl84–H83"], "bonds_to_break": ["Sn10–H83"], "bonds_free_to_break_or_stay": ["Ge8–Cl84"]}, "outcome": "No saddle was found. The atoms were dragged into the product's bonding, and fell out of it when they were let go. So as far as it was followed, the step needs only the rise to the products apart. The rest of the way to the gas wasn't calculated.", "values": [{"quantity": "rise with no saddle", "definition": "The energy of the products apart less that of the surface before the step. r²SCAN+rVV10 found no saddle on the way. The other methods didn't test for one.", "eV": {"r²SCAN+rVV10": 2.06, "HSE06-D3(BJ)": 2.15, "rev-vdW-DF2": 1.61, "RPBE": 1.24, "ωB97M-V on a cluster": 2.53}, "agreement": "The slab's 3 methods with dispersion span 0.54 eV, or 26% of r²SCAN+rVV10's value.", "zero_point_term_to_add_eV": {"r²SCAN+rVV10": -0.04}}, {"quantity": "reaction energy", "definition": "The energy of the products apart less that of the surface before the step. It's negative where the step releases energy. The surface after is the lowest of 3 relaxed forms.", "eV": {"r²SCAN+rVV10": 2.06, "HSE06-D3(BJ)": 2.15, "rev-vdW-DF2": 1.61, "RPBE": 1.24, "ωB97M-V on a cluster": 2.53}, "agreement": "The slab's 3 methods with dispersion agree on the sign, and span 0.54 eV, or 26% of r²SCAN+rVV10's value. RPBE, without dispersion, has the same sign as r²SCAN+rVV10.", "zero_point_term_to_add_eV": {"r²SCAN+rVV10": -0.04}}], "states": {"about": "All of these are r²SCAN+rVV10's, unless a key names another method. An atom's number is its place in the cell, and a bonded neighbour is any atom within about 1.3 times the sum of the covalent radii, which at a saddle can be a mere contact. Energies count from the surface before the step, with any arriving gas far away. Stiff vibrations are the harmonic ones above 1300 cm⁻¹, of the atoms around the reacting bonds alone. Bader's charges are left out where their basins were doubtful, and on a slab with covalent bonds between like atoms, where their signs can mislead. Löwdin's are on another scale, and are too positive by the electrons that their orbitals miss, as their mean shows. A slab's gap and edges are those of the whole thin slab at its k-points, surface states and underside included, so they aren't the material's own. Those points omit Γ, so they can overstate even the slab's gap, and serve only to compare states. Where a molecule has no bound empty level, its LUMO is a state of its box. The dipole is the whole cell's, and is positive where its positive end is on top.", "in_order": [{"state": "the surface before the step", "is": "a minimum", "energy_eV": 0.0, "lengths_Å": {"Cl84–H83": 3.04, "Sn10–H83": 1.71, "Ge8–Cl84": 2.21}, "stiff_vibrations_per_cm": [1883, 2043, 2044, 2050, 2056], "bonded_neighbours_Å": {"Ge8": "Cl84 2.21, Ge5 2.43, Ge4 2.43, Ge20 2.44", "Sn10": "H83 1.71, Ge1 2.58, Ge2 2.59, Ge22 2.62", "H83": "Sn10 1.71", "Cl84": "Ge8 2.21"}, "loewdin_charges_e": {"Ge8": 0.31, "Sn10": 0.36, "H83": -0.06, "Cl84": -0.28, "mean of all atoms": 0.03}, "gap_eV": {"r²SCAN+rVV10": 2.12, "HSE06-D3(BJ)": 2.47}, "band_edges_from_the_vacuum_eV": {"r²SCAN+rVV10": {"highest_filled": -5.18, "lowest_empty": -3.07}, "HSE06-D3(BJ)": {"highest_filled": -5.35, "lowest_empty": -2.88}}, "dipole_e_Å": -0.17}, {"state": "the path's start", "is": "a minimum", "energy_eV": 0.0, "lengths_Å": {"Cl84–H83": 3.05, "Sn10–H83": 1.71, "Ge8–Cl84": 2.21}}, {"state": "the path's end", "is": "no minimum, but the point to which the atoms were dragged", "energy_eV": 1.85, "lengths_Å": {"Cl84–H83": 1.29, "Sn10–H83": 3.2, "Ge8–Cl84": 4.24}}, {"state": "the surface after the step", "is": "a minimum", "stiff_vibrations_per_cm": [2004, 2007, 2055, 2059], "bonded_neighbours_Å": {"Ge8": "Ge20 2.40, Ge4 2.41, Ge5 2.41", "Sn10": "Ge2 2.66, Ge1 2.67, Ge22 2.69"}, "loewdin_charges_e": {"Ge8": 0.17, "Sn10": 0.06, "mean of all atoms": 0.03}, "gap_eV": {"r²SCAN+rVV10": 0.58, "HSE06-D3(BJ)": 0.85}, "band_edges_from_the_vacuum_eV": {"r²SCAN+rVV10": {"highest_filled": -4.98, "lowest_empty": -4.4}, "HSE06-D3(BJ)": {"highest_filled": -5.1, "lowest_empty": -4.25}}, "dipole_e_Å": -0.1}, {"state": "the leaving gas", "is": "a molecule of HCl", "lengths_Å": {"Cl84–H83": 1.28}, "stiff_vibrations_per_cm": [2970], "bonded_neighbours_Å": {"H83": "Cl84 1.28", "Cl84": "H83 1.28"}, "loewdin_charges_e": {"H83": 0.28, "Cl84": -0.19, "mean of all atoms": 0.05}, "homo_lumo_gap_eV": {"r²SCAN+rVV10": 7.77, "HSE06-D3(BJ)": 8.29}}]}, "structures": {"about": "Positions in Å of the reacting groups and the atoms that hold them, with the vacuum along +z. The slab is periodic in its plane, so two bonded atoms may be printed a cell apart. The minima and saddles are r²SCAN+rVV10's.", "the path's start": "Ge1 -0.12 11.42 15.23; Ge2 4.12 11.38 15.27; Ge4 1.98 4.24 15.19; Ge5 6.04 4.23 15.18; Ge8 4.01 5.57 15.12; Sn10 1.98 9.93 15.43; Ge20 4.01 7.08 13.20; Ge22 1.99 8.46 13.25; H83 1.88 8.97 16.84; Cl84 4.05 6.82 16.93", "the surface after the step": "Ge1 0.05 11.28 15.30; Ge2 3.97 11.29 15.28; Ge4 1.95 4.24 15.18; Ge5 6.03 4.25 15.19; Ge8 3.99 5.49 14.90; Sn10 2.02 9.56 15.82; Ge20 3.97 7.15 13.16; Ge22 1.98 8.56 13.33"}, "run_times": ["relaxations with the learned potential PET-MAD and D3(BJ) (84 atoms): 20 s on 8 vCPUs (Intel Xeon).", "search for the step's paths with the learned potential PET-MAD and D3(BJ) (84 atoms): 378 s on 16 vCPUs (AMD EPYC).", "r²SCAN+rVV10 relaxation in our DFT code, with the learned potential PET-MAD choosing the steps, 6 runs (82 to 84 atoms): 75 to 252 s each on 16 vCPUs (AMD EPYC, Intel Xeon).", "r²SCAN+rVV10 single point in our DFT code, with a search for lower electronic states, 8 runs (82 to 84 atoms): 138 to 695 s each on 16 vCPUs (AMD EPYC, Intel Xeon).", "r²SCAN+rVV10 search for saddles and their ends in our DFT code, with the learned potential PET-MAD choosing the steps (84 atoms): 6,524 s on 16 vCPUs (Intel Xeon).", "r²SCAN+rVV10 relaxation of a molecule in our DFT code, with the learned potential PET-MAD choosing the steps (2 atoms): 18 s on 8 vCPUs (AMD EPYC).", "r²SCAN+rVV10 single point of a molecule in our DFT code, with a search for lower electronic states (2 atoms): 16 s on 8 vCPUs (AMD EPYC).", "rev-vdW-DF2 single point of a molecule in our DFT code, with a search for lower electronic states (2 atoms): 13 s on 8 vCPUs (AMD EPYC).", "RPBE single point of a molecule in our DFT code, with a search for lower electronic states (2 atoms): 7 s on 8 vCPUs (AMD EPYC 9755).", "HSE06-D3(BJ) single point of a molecule in our DFT code, with a search for lower electronic states (2 atoms): 14 s on 8 vCPUs (AMD EPYC 9755).", "rev-vdW-DF2 single point in our DFT code, with a search for lower electronic states, 2 runs (82 to 84 atoms): 113 to 167 s each on 16 vCPUs (AMD EPYC, Intel Xeon).", "RPBE single point in our DFT code, with a search for lower electronic states, 2 runs (82 to 84 atoms): 185 to 212 s each on 16 vCPUs (AMD EPYC, Intel Xeon).", "HSE06-D3(BJ) single point in our DFT code, with a search for lower electronic states, 2 runs (82 to 84 atoms): 22 to 23 s each on one H100.", "r²SCAN+rVV10 force constants by finite differences in our DFT code, 2 runs (82 to 84 atoms): 735 to 878 s each on 16 vCPUs (AMD EPYC).", "r²SCAN+rVV10 force constants by finite differences in our DFT code (2 atoms): 37 s on 8 vCPUs (AMD EPYC 9755).", "single points of a molecule or a capped cluster in HSE06-D3(BJ), ωB97M-V, r²SCAN+rVV10, in a triple-zeta basis, in our DFT code, 3 runs (2 to 26 atoms): 4 to 60 s each on 8 vCPUs (AMD EPYC, AMD EPYC 9755)."]}